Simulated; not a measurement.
{"formula": "Ti8S3", "space_group": "C2/m", "property": "surface energy and work function", "of": {"face": "(2 0 -1)", "terminations": ["S, with Ti (out of TiS) at 0.53 Å and S at 0.76 Å beneath it as cut", "S (out of TiS), with TiS at 0.72 Å beneath it as cut"]}, "method": {"name": "r²SCAN on a slab", "program": "dft", "known_error": "In our r²SCAN tests on four faces of Fe and Ni, work functions were 0.25 to 1.0 eV too low, and Fe's mean surface energy matched measurement; other magnets' are untested."}, "notes": ["The slab was started in the crystal's magnetic order, and no other was tried at the face.", "The surface stress is rough: in our test on one face of a metal, it went from 0.8 to 1.9 N/m with the mesh and the thickness.", "The moments are sizes, for each element's outermost atoms, however deep those lie. Each is within a sphere whose radius is about 0.4 of its atom's shortest bond, so a change in that bond at the face changes the value by that alone.", "The cut isn't flat, but goes round some atoms.", "The cut breaks 27.8 Ti–Ti (2.76 to 3.37 Å) and 22.3 Ti–S (2.44 to 2.97 Å) bonds per nm², for the two new faces together.", "The slab's two sides differ, so its energy and stress are their means, and any pair of numbers is in the order of the terminations.", "The slab is bare and stoichiometric. A learned potential (PET-OMat) chose its cut and starting positions, from which r²SCAN relaxed it, with its middle held. A reconstruction may have been missed, and no other thickness was tried.", "The remaining notes are on the crystal's structure and ground state.", "r²SCAN can give a metal moments that are too large, or that the real one lacks, and can choose the wrong order."], "caution": "The crystal's structure or ground state is in some doubt; see the notes after the results.", "values": {"mean_surface_energy_J_per_m2": 1.54, "work_function_eV": [3.81, 3.84], "mean_tensile_surface_stress_averaged_over_directions_N_per_m": 1.2, "outer_atoms_move_out_from_slab_middle_A": [{"S": 0.07}, {"S": 0.0}], "moment_within_spheres_of_topmost_atoms_μB": [{"Ti": 0.75}, {"Ti": 0.78}], "their_moment_within_spheres_in_the_crystal_μB": [{"Ti": 0.16}, {"Ti": 0.09}]}, "structure": {"cell": {"a": 24.967, "b": 3.317, "c": 19.18, "beta": 122.84}, "sites": [["Ti", "4i", 0.0092, 0, 0.4119], ["Ti", "4i", 0.0111, 0, 0.9256], ["Ti", "4i", 0.0602, 0, 0.7807], ["Ti", "4i", 0.1527, 0, 0.7017], ["Ti", "4i", 0.1632, 0, 0.3445], ["Ti", "4i", 0.2001, 0, 0.9684], ["Ti", "4i", 0.2345, 0, 0.5405], ["Ti", "4i", 0.2821, 0, 0.8929], ["Ti", "4i", 0.2957, 0, 0.3726], ["Ti", "4i", 0.3042, 0, 0.75], ["Ti", "4i", 0.3291, 0, 0.1618], ["Ti", "4i", 0.3781, 0, 0.5689], ["Ti", "4i", 0.4051, 0, 0.0851], ["Ti", "4i", 0.4213, 0, 0.9288], ["Ti", "4i", 0.4315, 0, 0.4444], ["Ti", "4i", 0.4496, 0, 0.7777], ["S", "4i", 0.0542, 0, 0.3231], ["S", "4i", 0.107, 0, 0.1847], ["S", "4i", 0.1289, 0, 0.5324], ["S", "4i", 0.1302, 0, 0.0284], ["S", "4i", 0.257, 0, 0.2206], ["S", "4i", 0.4277, 0, 0.3092]], "relaxed_in": "r²SCAN", "starting_structure": "a measured one from the Crystallography Open Database", "slab": {"atoms": 44, "thickness_A": 12.4, "surface_cell": {"a": 3.32, "b": 16.33, "gamma": 84.2}}}, "ground_state": {"method": "r²SCAN", "program": "dft", "energy_above_hull_meV_per_atom": 9, "magnetic_order": "ferrimagnetic", "kind_of_order_is_decided_in_this_method": false}, "notes_on_the_results": {"notes": ["Another cut of this face gives 1.6 J/m², as the mean of its two sides.", "The remaining notes are on the crystal's structure and ground state.", "The magnetic order is undecided, since the lowest states are too close to rank with confidence."]}, "run_times": {"this_property": ["The learned potential PET-OMat, first guess at the structure, which DFT may not use (44 atoms): 7 s on 4 vCPUs (AMD EPYC).", "The learned potential PET-OMat, screening and relaxations of candidate slabs, 4 runs: from 2.4 min (at most 96 atoms, 1 face) to 6.1 min (at most 96 atoms, 9 faces) on 16 vCPUs (AMD EPYC), summing to 16 min.", "r²SCAN relaxation in a fixed cell, 6 runs (44 atoms, spin-polarised, cell with vacuum): from 5.8 min (33 k-points, 5 steps) to 13 min (33 k-points, 8 steps) on 16 vCPUs (AMD EPYC), summing to 50 min.", "r²SCAN single point, 9 runs (44 atoms, spin-polarised): from 4.6 min (51 k-points, cell with vacuum) to 11 min (425 k-points) on 16 vCPUs (AMD EPYC), summing to 66 min.", "Together these used 35 vCPU-hours.", "These runs were for 6 cuts of its faces together."]}}